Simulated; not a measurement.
{"formula": "Sn", "space_group": "Fd-3m", "property": "the elastic constants, and the bulk, shear and Young's moduli", "method": {"name": "small strains, starting from the crystal as relaxed in rVV10", "program": "VASP 6.6.1", "run_in": "rVV10", "as_run": ["VASP strained the relaxed crystal, in rVV10."], "in_general": "The cell is strained slightly along each independent direction, its atoms are relaxed, and the elastic constants are read from the stresses, in the ground state's own method and magnetic order. The moduli are Hill's means for a dense polycrystal at 0 K. They say how a perfect crystal gives at first, and nothing of when it yields or breaks. Our DFT code, VASP or ABINIT gives the forces and stresses, and our own scripts fit the constants to them. Outside our DFT code they also relax the atoms, and they correct VASP's stress for its cutoff."}, "notes": ["VASP strained the relaxed crystal, in rVV10."], "values": {"bulk_modulus_in_GPa": 35, "shear_modulus_in_GPa": 18, "Young's_modulus_in_GPa": 47}, "structure": {"origin_choice": 2, "cell": {"a": 6.686}, "sites": [["Sn", "8a", 0.125, 0.125, 0.125]], "relaxed_in": "rVV10", "starting_structure": "a measured one from the Crystallography Open Database"}, "notes_on_the_results": {"notes": ["Elastic constants in GPa (atoms relaxed under strains of about 2%): C₁₁ = 52.2, C₁₂ = 26.9, C₄₄ = 23.3.", "A polycrystal, by Hill's mean: bulk modulus 35.3 GPa, shear modulus 18.2 GPa, Young's modulus 46.7 GPa, Poisson's ratio 0.28."]}, "run_times": {"this_calculation": ["The learned potential PET-OMat, finite-difference Hessian to precondition DFT's relaxation, 2 runs (2 atoms): 11 to 13 s each on 4 vCPUs (AMD EPYC).", "VASP, rVV10 relaxation in a fixed cell for the elastic constants, 2 runs (2 atoms, 17×17×17 k-mesh, 3 steps): 5.1 to 5.3 min each on 16 vCPUs (AMD EPYC).", "Together these used 2.8 vCPU-hours."]}}